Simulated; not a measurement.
{"material": "amorphous Ge₄₄As₈Se₂₄Te₂₄", "nominal_atomic_percent": {"As": 8.0, "Ge": 44.0, "Se": 24.0, "Te": 24.0}, "how_its_cells_were_made": "A learned potential (a NEP) cooled 6 melts of about 100 atoms (starting temperature 1200 K) at 0.7 K/ps, under 0.3 GPa, and another, PET-MAD, annealed them. VASP, in r²SCAN+rVV10 without spin, then relaxed each glass's atoms and volume at 0 K. The melts were cooled under a load, which was chosen to bring six trial glasses near their measured densities. So fast a quench leaves more disorder than a real glass has, and the composition may really crystallise or unmix.", "cell": "Number 4 of 6. One cell's values scatter about the glass's.", "atoms_in_the_cell": {"As": 8, "Ge": 44, "Se": 24, "Te": 24}, "structure": {"method": "A learned potential's quench, last relaxed in r²SCAN+rVV10 by our DFT code.", "cubic_cell_side_angstrom": 14.03, "positions_angstrom": {"As": [[7.94, 10.16, 5.66], [10.84, 7.69, 13.71], [1.27, 1.38, 10.04], [4.16, 2.12, 1.21], [8.78, 3.48, 5.65], [1.01, 2.29, 12.29], [7.33, 5.64, 0.97], [13.95, 3.15, 8.96]], "Ge": [[13.64, 9.13, 6.16], [8.38, 2.72, 11.03], [12.87, 11.28, 4.62], [3.73, 1.87, 9.56], [5.58, 11.28, 3.1], [6.96, 6.48, 4.93], [0.54, 13.42, 6.17], [8.05, 3.4, 13.94], [4.1, 11.5, 13.71], [3.41, 4.46, 0.94], [8.65, 8.55, 7.44], [1.85, 6.19, 7.43], [2.33, 12.57, 10.2], [10.23, 13.76, 11.47], [0.02, 10.97, 12.83], [12.33, 7.45, 11.77], [11.48, 10.17, 2.82], [10.94, 13.68, 1.73], [3.12, 10.4, 6.61], [2.77, 0.99, 13.47], [6.88, 13.7, 10.13], [12.33, 8.21, 1.58], [8.72, 6.1, 7.95], [7.64, 8.86, 12.78], [1.32, 5.06, 9.59], [5.32, 5.28, 13.65], [11.82, 12.23, 8.2], [1.52, 10.23, 2.8], [9.11, 10.45, 9.89], [0.13, 2.64, 2.57], [8.75, 1.27, 7.03], [4.48, 13.59, 6.52], [3.09, 3.52, 4.78], [6.16, 5.06, 3.06], [10.92, 0.23, 5.45], [11.17, 5.33, 11.04], [12.41, 3.11, 10.94], [7.6, 12.18, 0.11], [0.76, 6.19, 3.04], [1.04, 8.78, 10.0], [9.2, 9.34, 3.61], [5.15, 6.17, 9.88], [13.68, 0.4, 13.03], [8.3, 2.16, 2.27]], "Se": [[8.72, 13.75, 2.61], [9.6, 10.5, 12.16], [6.15, 10.9, 12.38], [10.56, 1.8, 9.93], [12.61, 0.49, 7.33], [7.89, 0.43, 12.32], [10.69, 9.21, 8.55], [7.15, 9.31, 9.21], [4.05, 13.73, 11.91], [5.42, 13.04, 1.24], [6.65, 5.25, 7.02], [13.26, 12.91, 11.28], [9.16, 12.72, 9.06], [2.5, 1.72, 3.03], [3.81, 5.62, 3.03], [10.79, 11.7, 5.95], [7.08, 1.95, 8.89], [3.47, 4.23, 10.37], [12.78, 9.65, 10.9], [11.19, 11.5, 0.83], [5.78, 3.1, 12.73], [2.28, 10.44, 11.65], [13.78, 7.37, 7.99], [12.36, 6.37, 3.04]], "Te": [[0.68, 11.15, 7.82], [3.97, 9.52, 1.77], [0.8, 4.6, 0.69], [4.61, 11.95, 8.56], [6.29, 2.62, 3.99], [11.36, 1.39, 13.84], [0.91, 6.66, 11.79], [3.2, 12.32, 4.58], [3.48, 7.99, 8.66], [11.02, 5.08, 13.73], [9.46, 6.83, 4.31], [6.92, 13.78, 5.63], [12.91, 13.82, 3.47], [1.25, 13.23, 0.74], [8.59, 5.88, 10.55], [0.4, 4.09, 4.91], [4.68, 7.37, 12.27], [7.53, 9.58, 1.57], [0.73, 8.56, 0.78], [10.7, 4.62, 7.18], [5.73, 8.79, 5.29], [2.68, 1.45, 6.95], [1.82, 8.43, 4.84], [10.43, 3.04, 3.61]]}}, "density": {"method": "The volume that VASP's r²SCAN+rVV10 gave after the learned potential's quench.", "known_error": "It was about 4% under the measured density in 32 chalcogenide glasses and films.", "g_per_cm3": 5.26}, "thermal_conductivity": {"method": "Calculated by the harmonic theory of Allen and Feldman, in r²SCAN+rVV10 without spin, by our plane-wave PAW DFT code. That relaxed the cell's atoms again at its volume, to 0.003 eV/Å, and found its force constants by perturbation theory, at 300 eV and Γ. They were interpolated to 4×4×4 wavevectors. The long-ranged forces of the Born charges are left out in this cell, where the filled and empty levels at that k-point, which may be a defect's, lie within 0.5 eV, and the levels there are smeared by 0.05 eV. A mode's diffusivity sums its couplings to the others by the heat flux, and we gave that sum's delta function a Gaussian's standard deviation of 0.38 meV, which is four spacings of the lower half of the modes. The modes have Bose–Einstein statistics, and the structure is frozen at every temperature. Anharmonicity, the long free paths of sound waves, any electrons' heat and a film's interfaces are left out.", "known_error": "It usually reads low, and it failed its check on changes. For about 35 chalcogenide glasses and films at room temperature, it gave a median of about 0.75 of the measured value, and 0.6 to 1.15 for eight in ten. Most bulk selenides read about 0.7, as did Ge₂Sb₂Te₅, the best-measured film, while one laboratory's films and two Te-rich glasses mostly read high. It followed the changes among bulk Ge–Ga–Se glasses, but among like tellurides it did worse than assuming none. Other temperatures are unchecked, and many such glasses soften or crystallise below 600 K.", "at_300_k_w_per_m_k": 0.194, "along_x_y_and_z_at_300_k_w_per_m_k": [0.178, 0.2, 0.204], "by_temperature_w_per_m_k": {"100 K": 0.176, "150 K": 0.186, "200 K": 0.191, "250 K": 0.193, "300 K": 0.194, "400 K": 0.195, "500 K": 0.196, "600 K": 0.196}}, "run_times": ["r²SCAN+rVV10 relaxation, perturbation theory and Allen–Feldman sums in our DFT code (100 atoms): 854 s on 16 vCPUs (AMD EPYC)."]}